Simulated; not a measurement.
{"fragment": "Si2H6", "formula": "Si2H6", "covered_by": "Cl*, 8 in the cell, or 6.9 a nm²", "face": "NiSi(111)", "about": "Part of a network of reactions for the thermal atomic layer deposition of NiSi on itself. The slab was cut from the crystal at rev-vdW-DF2's lattice (a = 5.156, b = 3.364, c = 5.600 Å), and is 8.2 Å thick, with its lowest 57% of atoms held and Ni and Si outermost. In rev-vdW-DF2 it had the lowest surface energy, by only 1 to 3%, of 39 endings of 9 low-index faces that aren't polar, each in its smallest cell, at chemical potentials midway between those of the film's equilibria with its two neighbouring solids. In rev-vdW-DF2's tests of this slab with Cl, CO and an adatom, a finer k-mesh than the energies' moved an energy of adsorption by up to 0.01 eV (0.8%), a wider cell (where the site was the same) by 0.009 eV (0.7%), and more held layers by 0.03 eV (2.3%), where the percentages are of those energies' mean size.", "method": "Plane-wave PAW DFT in our DFT code. rev-vdW-DF2 made the structures and vibrations, from starts that learned potentials proposed, and r²SCAN+rVV10, optB88-vdW and RPBE are single points on those structures. optB88-vdW is close kin to rev-vdW-DF2, so their agreement shows little. RPBE has no dispersion, so it binds large fragments too weakly, to the slab and to each other. A star marks what is adsorbed. Energies are electronic, with no zero-point energy unless they say so. PET-MAD ran with D3 dispersion. The slab is Ni42Si48, with its lowest 51 atoms held, in a cell of 1.16 nm² by 27.5 Å, with a dipole correction. Its k-mesh is 2×2 shifted for structures and 3×3 shifted for energies, which are extrapolated from a Gaussian smearing of 0.2 eV. Each energy had a search for lower electronic states. rev-vdW-DF2's also tested for a magnet, and the other methods have spin only where it found one. In a bond or a structure the slab's atoms are marked (s) and the layer's (l), and z is from the slab's highest atom under the layer alone. Atoms count as bonded within 1.22 times the sum of their covalent radii plus 0.1 Å, and hollows of different stacking aren't told apart. Wavenumbers are with the slab held still, so by the reduced mass the stretch of a bond to one of its atoms is too low, by up to about half where that atom is much the lighter. The layer is held still too, so the stretch of a heavy atom's bond to one of its light atoms can be several times too low. The layer's copies are spectators, and whatever the equation names is added to them. Every structure has that same count, which stay whole on the slab but are arranged anew, and its energy is taken against the layer alone, as its own search arranged it, which needn't be the lowest way. What is added can squeeze the spectators into the rest of a small cell, which can cost more than on a wide face at this coverage. Only a metal atom that is added, bare or in a complex, may bond to spectators, and not if one of its ligands is their like. Any other bond to one counts as another species, and so as another step. Whether such a layer would form, or last at a process's temperature, isn't tested here.", "the_layer_alone_in_rev-vdW-DF2": {"copies_by_their_bonds": {"Cl to 1 Si": 6, "Cl to 1 Ni and 1 Si": 2}}, "known_errors": ["Against 9 binding energies of H, O and small molecules on Ru, Rh and Ir, derived from measurements, the mean absolute error was 0.33 eV (29% of the mean size) in rev-vdW-DF2, 0.49 (43%) in r²SCAN+rVV10, 0.33 (29%) in optB88-vdW and 0.29 (25%) in RPBE. In rev-vdW-DF2, all of them were too strong. RPBE's error is mostly that of NH₃ and two alkanes, which it binds too weakly or not at all. In rev-vdW-DF2, 7 differences between them of over 0.2 eV (0.61 on average) were 25% off, and 100% had the right sign. So rev-vdW-DF2 missed our pass mark (0.2 eV and 25%, with differences under 50% off and 85% right in sign). Trends between faces are barely tested. No measured case had a halogen, a precursor or a large ligand, or was on Mo or a compound.", "That check is of clean faces. Among spectators only two values were checked, water's binding among O on Ru and CO's barrier to burning among O on Rh (with 0.44 of a layer, against the measured 0.5), and the mean absolute error was 0.18 eV (20% of the mean size) in rev-vdW-DF2, 0.33 (37%) in r²SCAN+rVV10, 0.18 (21%) in optB88-vdW and 0.27 (30%) in RPBE. These are too few for a pass.", "A lower arrangement may exist. A fragment that is no step's reactant has seldom had such a start.", "Of 161 random states and tops on covered faces, a search twice as long from another seed found one lower by over 0.1 eV for 29 (18%), by 1.12 eV at most, and only a higher one for 25. It found one for 1 of the 2 that had none.", "In 14 random cases with no spin in the narrower cells, VASP's r²SCAN+rVV10 gave the saddles' heights over their two ends within 0.008 eV of this program's on average (1.0% of their mean size), and 0.04 eV at worst."], "search": "The learned potential PET-MAD relaxed 56 starts, and then 40 changes to the lowest. The starts brought the free molecule down onto the layer or into a hole in it, or took its poses from the clean face, so a lower form may lie behind a barrier. Another learned potential relaxed the lowest again. DFT relaxed 6 of the proposed structures.", "reaction": "Si2H6(g) → Si2H6*", "its_energy_eV": {"covered": {"rev-vdW-DF2": -0.47, "r²SCAN+rVV10": -0.53, "optB88-vdW": -0.49, "RPBE": 0.57, "range": "1.10 eV, 214% of their mean size (0.06 eV without RPBE)", "signs": "differ, but only by RPBE's"}, "clean": {"rev-vdW-DF2": -0.45, "r²SCAN+rVV10": -0.6, "optB88-vdW": -0.31, "RPBE": 0.38}}, "rise_from_the_clean_face_eV": {"rev-vdW-DF2": -0.02, "r²SCAN+rVV10": 0.07, "optB88-vdW": -0.18, "RPBE": 0.2, "range": "0.38 eV, 323% of their mean size (0.25 eV without RPBE)", "signs": "differ"}, "in_rev-vdW-DF2": {"bonded": "Si to 1 Ni; H to 1 Ni", "bonded_on_the_clean_face": "Si to 2 Ni and 1 Si; H to 1 Ni (×2)", "bonds_to_the_slab_Å": {"Si1–Ni(s)": [2.7], "H3–Ni(s)": [1.62]}, "own_bonds_Å": {"Si1–H2": 1.49, "Si1–H3": 1.58, "Si1–H4": 1.49, "Si1–Si5": 2.36, "Si5–H6": 1.5, "Si5–H7": 1.49, "Si5–H8": 1.49}, "bader_charge_e": 0.16, "bader_charges_e": {"Si1": 1.81, "H2": -0.63, "H3": -0.55, "H4": -0.63, "Si5": 2.07, "H6": -0.64, "H7": -0.63, "H8": -0.63}, "work_function_eV": {"the_layer_alone": 5.57, "with_it": 5.15}, "wavenumbers_cm-1": "46 56 82 127 143 174 387 401 454 480 620 696 727 831 872 912 913 1304 1679 2146 2165 2171 2184 2191", "to_the_nearest_spectators_Å": ["H4–Cl(l) 2.63", "H2–Cl(l) 2.93", "Si1–Cl(l) 3.24"], "structure_Å": "Si1 0.00 0.00 2.38; H2 0.83 1.23 2.30; H3 -1.26 0.00 1.43; H4 0.82 -1.22 2.13; Si5 -1.14 -0.29 4.42; H6 -0.10 -0.19 5.49; H7 -1.73 -1.66 4.43; H8 -2.19 0.74 4.64; Ni(s) -0.94 0.12 -0.15; Cl(l) 1.68 -3.68 1.82; Cl(l) 3.46 2.49 1.97; Cl(l) -1.89 2.61 2.09"}, "notes": ["Si2H6* is bound differently on the clean face (Si to 2 Ni and 1 Si; H to 1 Ni (×2)), so the two faces' values are of unlike states."], "doubts": ["Some of these results are doubtful; see the notes after them."], "notes_on_the_results": {"doubts": ["In rev-vdW-DF2 3 of 5 starts of Si2H6* on the clean face didn't stay as they were. The lowest of those became SiH3SiH2* + H*, 0.91 eV below the given state, which may be short-lived."]}, "run_times": ["a search for a fragment's layers with the learned potential PET-MAD (106 atoms): 2,197 s on 16 vCPUs (AMD EPYC).", "anneals by molecular dynamics, and relaxations with a learned potential, and not DFT (98 atoms): 112 s on one shared H100.", "relaxations with a learned potential, and not DFT, 2 runs (98 to 106 atoms): 1 to 3 s each on one shared H100.", "rev-vdW-DF2 relaxation of a slab in our DFT code, 10 runs (98 to 106 atoms): 70 to 326 s each on 16 vCPUs (AMD EPYC, Intel Xeon).", "rev-vdW-DF2 single point on a slab in our DFT code, with a search for lower electronic states, 8 runs (98 to 106 atoms): 30 to 470 s each on 16 vCPUs (AMD EPYC, Intel Xeon).", "a search for a fragment's poses with the learned potential PET-MAD (98 atoms): 560 s on 16 vCPUs (AMD EPYC).", "a search for a fragment's poses among spectators with the learned potential PET-MAD (106 atoms): 507 s on 16 vCPUs (AMD EPYC).", "r²SCAN+rVV10 single point on a slab in our DFT code, with a search for lower electronic states, 4 runs (98 to 106 atoms): 129 to 376 s each on 16 vCPUs (AMD EPYC, Intel Xeon).", "optB88-vdW single point on a slab in our DFT code, with a search for lower electronic states, 4 runs (98 to 106 atoms): 56 to 130 s each on 16 vCPUs (AMD EPYC, Intel Xeon).", "RPBE single point on a slab in our DFT code, with a search for lower electronic states, 4 runs (98 to 106 atoms): 84 to 176 s each on 16 vCPUs (Intel Xeon).", "rev-vdW-DF2 force constants of an adsorbate by finite differences in our DFT code, 2 runs (106 atoms): 969 to 1,072 s each on 16 vCPUs (Intel Xeon).", "rev-vdW-DF2 relaxation with a molecule's height held in our DFT code, with the learned potential PET-MAD choosing the steps, 2 runs (106 atoms): 98 to 310 s each on 16 vCPUs (Intel Xeon)."]}